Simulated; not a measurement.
{"formula": "FrPuO4", "space_group": "P4/mmm", "property": "orbital make-up of the electronic states", "method": {"name": "r²SCAN+U (U = 1 eV on Pu), with Löwdin's projections of the states", "program": "dft", "known_error": "We haven't tested it with a U on an f shell, and without a U another choice of orbitals often changes a share by 10 to 60% of itself, and typically moves a centre by 0.1 eV, or by 0.3 for an early metal's d and 0.7 for a metal's p."}, "notes": ["The DFT code projects the states on free atoms' orbitals, made orthogonal by Löwdin's method, and our own script averages over energy, so counts and shares are approximate.", "A shell's centre is the mean energy of the middle 80% of its filled states, over all its element's atoms, and its marks are the means around their 10% and 90% points. Its count includes its share of the bonds, so a formally empty shell has one too.", "What a shell has below the lowest energy that is counted, as in the 2s bands of N, O and F, is left out, so its count can be short.", "Energies are from the valence-band top, and states are counted down to −12 eV. A shell may have gaps between its marks, so its centre is a mean and needn't be a level. Weight in a distant band can pull a mark far out, and the centre too.", "The U lowers the filled states of the shell that it acts on and raises the empty ones, so these figures depend on its size.", "In reality the 5f states of Pu are much changed by spin–orbit coupling and by correlation, which are left out, so their figures are only a rough guide.", "The shares of the highest filled and the lowest empty state are means over any states that are degenerate with them. Those within 0.3 eV can differ, since a flatter band nearby can outweigh that state.", "The rest of the states lies in shells that aren't named, such as most elements' outer s, or in no orbital, as between the atoms. Most metals' empty p shells aren't projected on, so their neighbours' counts and shares take in part of that weight.", "The d shell of Pu is wide enough to take in part of the neighbours' states, so its weight in the filled states can be too high.", "The remaining notes are on the crystal's structure and ground state.", "Nearly all the compounds of Fr from which the hull is built are copies of like elements' compounds, so a missing competing phase is likelier than usual.", "With spin–orbit coupling a gap in r²SCAN+U is usually too narrow, so it needn't be nearer the real one than the gap without.", "r²SCAN+U can choose the wrong magnetic order, or give one to a crystal that really has none."], "caution": "The crystal's structure or ground state is in some doubt; see the notes after the results.", "structure": {"cell": {"a": 4.202, "c": 6.445}, "sites": [["Fr", "1a", 0, 0, 0], ["Pu", "1d", 0.5, 0.5, 0.5], ["O", "2e", 0, 0.5, 0.5], ["O", "2h", 0.5, 0.5, 0.2201]], "relaxed_in": "r²SCAN+U (U = 1 eV on Pu)", "starting_structure": "a guess, made by putting other elements into another crystal's structure, with its cell estimated from like compounds, by learned potentials and a fit to DFT's volumes"}, "values": {"filled_shells": {"Pu 6d": {"electrons_per_atom": 1.6, "centre_eV": -3.5, "lower_mark_eV": -5.2, "upper_mark_eV": -2.3}, "Pu 5f": {"electrons_per_atom": 4.7, "centre_eV": -2.09, "lower_mark_eV": -3.4, "upper_mark_eV": -0.9}, "O 2p": {"electrons_per_atom": 4.4, "centre_eV": -2.35, "lower_mark_eV": -4.0, "upper_mark_eV": -0.5}}, "shares_within_0.3_eV_of_the_valence_band_top_percent": {"O 2p": 80, "Pu 5f": 12, "Pu 6d": 1, "the rest": 7}, "shares_within_0.3_eV_of_the_conduction_band_bottom_percent": {"Pu 5f": 89, "O 2p": 8, "the rest": 3}, "shares_of_the_highest_filled_state_percent": {"O 2p": 75, "Pu 5f": 16, "the rest": 9}, "shares_of_the_lowest_empty_state_percent": {"Pu 5f": 99}}, "ground_state": {"method": "r²SCAN+U", "program": "dft", "energy_above_hull_meV_per_atom": 26, "magnetic_order": "antiferromagnetic"}, "notes_on_the_results": {"notes": ["The remaining notes are on the crystal's structure and ground state.", "The ground state's moments on plutonium are the spins alone, without the orbital moments that spin–orbit coupling brings. The real moments on plutonium, and their order, may be quite different, or they may vanish.", "The electrons with a U may settle in several states, and this is the lowest that a search found in this cell."]}, "run_times": {"this_property": ["r²SCAN+U single point with density of states (12 atoms, 5×5×5 k-mesh, 11×11×11 k-mesh for the density of states, spin-polarised): 44 s on 16 vCPUs (Intel Xeon)."]}}